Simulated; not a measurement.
{"formula": "Ca4TlPb3", "space_group": "P4/mmm", "property": "Bader charges", "method": {"name": "r²SCAN, with Bader's analysis of the density", "program": "our DFT code", "known_error": "In our tests on over 100 crystals, our DFT code's and VASP's mean charges of an element differed by 0.01 e in the median, and by about 0.3 e at most, in perchlorates, where our DFT code's match a calculation with all the electrons."}, "notes": ["A Bader charge is not an oxidation state: in a salt it's usually smaller, and in an alloy it also counts how the atoms share the space.", "Our own script averages the atoms' charges, and gives any maximum of the density on a bond between two like atoms of a non-metal or metalloid to those atoms.", "Electrons between the atoms, as in an electride, count as an atom's unless the density has a maximum there.", "The values leave out spin–orbit coupling."], "values": {"mean_charges_e": {"Ca": 1.33, "Tl": -1.26, "Pb": -1.36}, "mean_basin_volumes_Å3": {"Ca": 15.8, "Tl": 40.3, "Pb": 44.7}}, "structure": {"cell": {"a": 3.818, "c": 16.299}, "sites": [["Ca", "2g", 0, 0, 0.1188], ["Ca", "2g", 0, 0, 0.3698], ["Tl", "1c", 0.5, 0.5, 0], ["Pb", "1d", 0.5, 0.5, 0.5], ["Pb", "2h", 0.5, 0.5, 0.2406]], "relaxed_in": "r²SCAN", "starting_structure": "a calculated one from the Alexandria database"}, "ground_state": {"method": "r²SCAN", "program": "our DFT code", "energy_above_hull_meV_per_atom": 16, "magnetic_order": "none"}, "run_times": {"this_property": ["Our DFT code, r²SCAN single point with Bader charges (8 atoms, 507 k-points): 18 s on 4 vCPUs (Intel Xeon)."]}}